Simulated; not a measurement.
{"formula": "Sr5Ca3Te8", "space_group": "R-3m", "property": "spin–orbit splittings at the band edges", "method": {"name": "r²SCAN with spin–orbit coupling", "program": "dft", "known_error": "In our tests on 11 semiconductors with no atom heavier than tellurium, r²SCAN's split-off energies were typically 5% under the measured ones (in Carrier and Wei, arXiv:cond-mat/0403409), while its gaps are usually too narrow, and its spin splittings have had only one test against measurement (Sakano et al., arXiv:1205.3005)."}, "notes": ["The bands, and so the gap, were made self-consistent with spin–orbit coupling, with no atom moved.", "The crystal has an inversion, which with time reversal keeps every level twofold, so no band's spins are split.", "The remaining notes are on the crystal's structure and ground state.", "The gap in r²SCAN+rVV10 is typically 20 to 30% too narrow, by our tests.", "With spin–orbit coupling a gap in r²SCAN+rVV10 is usually too narrow, so it needn't be nearer the real one than the gap without."], "structure": {"cell": {"a": 9.26, "c": 22.692}, "sites": [["Sr", "3a", 0, 0, 0], ["Sr", "3b", 0, 0, 0.5], ["Sr", "9d", 0.5, 0, 0.5], ["Ca", "9e", 0.5, 0, 0], ["Te", "6c", 0, 0, 0.2542], ["Te", "18h", 0.1638, 0.8362, 0.5862]], "relaxed_in": "r²SCAN+rVV10", "starting_structure": "a calculated one from the Alexandria database"}, "values": {"r²SCAN_gap_without_the_coupling_eV": 2.03, "r²SCAN_gap_with_the_coupling_eV": 1.76, "valence_top_at": "Γ", "conduction_bottom_at": "Γ", "valence_spin_splitting_meV": 0, "valence_spin_splitting_coefficient_α_eV_Å": 0, "conduction_spin_splitting_meV": 0, "conduction_spin_splitting_coefficient_α_eV_Å": 0}, "ground_state": {"method": "r²SCAN+rVV10", "program": "dft", "energy_above_hull_meV_per_atom": 9, "magnetic_order": "none"}, "notes_on_the_results": {"notes": ["Without the coupling, the valence edge at Γ has three levels within 7.5 meV. With it, the second pair of levels there lies 5.6 meV lower than the first, and the third 860 meV lower. The closest fit to one threefold level has a split-off energy of 858 meV. That doesn't count as a value, since without the coupling another level lies 830 meV lower, and the coupling here may be strong enough to mingle the two.", "Without the coupling, the conduction edge at Γ has three levels within 14 meV. With it, the second pair of levels there lies 14 meV higher than the first, and the third 15 meV higher. The closest fit to one threefold level has a split-off energy of 1.0 meV. That doesn't count as a value, since unrelated levels can fit so small an energy by chance."]}, "run_times": {"this_property": ["r²SCAN single point, 2 runs (16 atoms): 10 s (16 k-points) and 22 s (4×4×4 k-mesh) on 4 vCPUs (AMD EPYC).", "r²SCAN single point with band energies (16 atoms, 16 k-points, bands at 30 k-points): 10 s on 16 vCPUs (AMD EPYC).", "r²SCAN single point with band energies (16 atoms, 16 k-points, bands at 3 k-points): 12 s on 4 vCPUs (AMD EPYC).", "r²SCAN+SOC single point with band energies (16 atoms, 16 k-points, with a search for the band edges over many further k-points): 41 s on 16 vCPUs (AMD EPYC).", "Together these used 17 vCPU-minutes."]}}